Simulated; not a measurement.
{"formula": "CaMnB4", "space_group": "Cmmm", "property": "optical response and colour of a metal", "method": {"name": "r²SCAN", "program": "dft", "known_error": "In our tests on 21 metals, its reflectance near 633 nm missed the measured one by 4 percentage points in the median, but by 19 to 28 in copper, TiN and AuAl₂, and in an earlier test by 38 in VN."}, "notes": ["The spectrum is that of independent particles, without local fields or spin–orbit coupling. The free electrons' damping isn't calculated, but taken as 0.1 eV. The transitions between bands are smeared by 0.1 eV, and their lifetimes, which would smooth peaks and dips, are left out.", "A reflectance is a flat surface's at normal incidence, and the colour is that of its mirror reflection in daylight. They and ε are means over polarisations. The film is free-standing and has that mean ε, and the sunlight is AM1.5G. The sphere is far smaller than the wavelength, and a value for a range is a mean over photon energy.", "These are the figures of the magnetic order that is given, and can change much with that order. The plasma energy and colour can be far off if the moments are false.", "The lowest plasmon is taken as the first energy at which ε₁ rises through zero with an ε₂ under 2, or under 5 if that zero is sharp. The strongest peak of energy loss can lie far higher. Over 8 eV ε₁ often grazes zero, so the plasmon can be many eV wide, and another zero could have counted. Its energy hasn't been tested against measurement.", "The remaining notes are on the crystal's structure and ground state.", "r²SCAN can give a metal moments that are too large, or that the real one lacks, and can choose the wrong order."], "structure": {"cell": {"a": 7.324, "b": 9.409, "c": 3.365}, "sites": [["Ca", "4i", 0, 0.1971, 0], ["Mn", "4g", 0.3295, 0, 0], ["B", "4h", 0.1305, 0, 0.5], ["B", "4j", 0, 0.4091, 0.5], ["B", "8q", 0.2213, 0.3439, 0.5]], "relaxed_in": "r²SCAN", "starting_structure": "a calculated one, made by putting other elements into a structure from the Materials Project or the Crystallography Open Database and relaxing it with the learned potential PET-OMat"}, "values": {"unscreened_plasma_energy_of_free_electrons_eV": 1.57, "least_unscreened_plasma_energy_over_polarisations_eV": 1.42, "polarisation_of_plasmon_and_onset": "along c", "lowest_plasmon_eV": 19.03, "interband_onset_eV": null, "reflectance_percent": {"450 nm": 44, "550 nm": 50, "633 nm": 49, "650 nm": 48}, "permittivity_at_633_nm": {"ε1": 14, "ε2": 20}, "interband_ε2": {"0.5 eV": 18, "0.75 eV": 19, "1 eV": 10, "1.25 eV": 13, "1.5 eV": 15, "2 eV": 21, "3 eV": 12, "5 eV": 6.8}, "colour_CIELAB": {"L*": 76, "a*": -2, "b*": 5, "C*": 6}, "sunlight_absorbed_by_an_opaque_piece_percent": 54, "daylight_through_a_10_nm_film_percent": 22, "width_of_hyperbolic_range_eV": 0.0, "absorption_of_a_small_sphere_in_water_um2_per_um3": {"400 to 700 nm": 12, "700 to 1350 nm": 3.3}, "mean_interband_ε2_from_800_to_2500_nm": 15}, "ground_state": {"method": "r²SCAN", "program": "dft", "energy_above_hull_meV_per_atom": 12, "magnetic_order": "antiferromagnetic"}, "notes_on_the_results": {"notes": ["The free electrons' plasma energy is 1.57 eV (1.4 along a, 1.6 along b and 1.7 along c). The plasmon is given for light polarised along c, where the crystal conducts best. That polarisation's ε₁ first rises through zero at 0.25 eV, but with an ε₂ of 34 that is too damped to count as a plasmon. The lowest zero that is sharp, or has little loss, is the plasmon at 19.03 eV.", "Up to 8 eV, the mean ε₂ of the transitions between bands has local peaks of 23 at 0.6 eV and 21 at 2.1 eV. For light polarised along c, the ε₂ of the transitions between bands is already over 1 at 0.3 eV, the lowest energy that is looked at, so no onset is given. A clear window, in which it stays under 1 just above the plasmon, is looked for only where the plasmon lies under 5 eV.", "At 633 nm, by axis, ε is 8.8 + 22i along a, 16 + 12i along b and 17 + 26i along c. Depending on the polarisation, it reflects 51% along a, 43% along b and 53% along c, a contrast of 11 points by the unrounded values.", "The absorption of a small sphere of it in water has no strong, clear peak between 0.5 and 5 eV, but rises to 55 μm² per μm³ by 5 eV. The sphere's plasmon needs ε₁ near −3.5 and a small ε₂.", "From 3.64 eV to 7.69 eV, ε₁ is negative for one polarisation and positive for another, and that is the widest of several such stretches. But to count as hyperbolic it has to be larger in size than ε₂ in both, and no such range is 0.05 eV wide. Within that stretch it comes nearest at 5.28 eV, where ε is 0.42 + 6.6i along a, 2.0 + 5.3i along b and −2.4 + 6.4i along c."]}, "run_times": {"this_property": ["r²SCAN single point with independent-particle optics (12 atoms, 784 k-points, 392-point k-mesh for the optics, 100 bands, k·p interpolation between the k-points, spin-polarised): 58 s on 16 vCPUs (AMD EPYC)."]}}